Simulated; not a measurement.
{"formula": "VRuPd", "space_group": "Cmc2_1", "property": "Mössbauer parameters", "of": {"nucleus": "99Ru"}, "method": {"name": "r²SCAN", "program": "dft", "known_error": "In our tests its isomer shifts missed 11 measured ones by 0.06 mm/s on average, of a range of 1.9."}, "notes": ["The parameters are for atoms at rest. Velocities are for the γ ray of 89.4 keV. The coupling is eQVzz, for the excited level's tabulated quadrupole moment Q of +231 mb (Stone, IAEA, INDC(NDS)-0833, 2021).", "The isomer shift is against Ru metal, from the density at the nucleus by a straight line that is fitted to the measured shifts of 11 sites. Four of those are complex ions, which we calculated in salts of our own choice. We haven't compared this nucleus's calculated couplings with measured ones."], "values": {"sites": {"Ru": {"isomer_shift_mm_per_s": 0.0, "quadrupole_coupling_mm_per_s": -0.09, "Vzz_1e21_V_per_m2": -1.18, "asymmetry": 0.04, "Vzz_axis": "at 68° to its shortest bond (to V)"}}}, "structure": {"cell": {"a": 2.931, "b": 12.881, "c": 4.415}, "sites": [["V", "4a", 0, 0.0856, 0], ["Ru", "4a", 0, 0.4311, 0.0025], ["Pd", "4a", 0, 0.2518, 0.6453]], "relaxed_in": "r²SCAN", "starting_structure": "a calculated one from the Alexandria database"}, "ground_state": {"method": "r²SCAN", "program": "dft", "energy_above_hull_meV_per_atom": 78, "magnetic_order": "none"}, "notes_on_the_results": {"notes": ["By Löwdin's projections, Ru's d orbitals hold 7.33 electrons, and dxy + dx²−y² − (dxz + dyz)/2 − dz² is −0.03, with z along the axis of Vzz. These counts move charge from anions to cations, so they compare only between sites with like neighbours, and to about 0.03 electron. A positive imbalance makes Vzz more positive, but uneven p orbitals, which aren't counted, often outweigh it."]}, "run_times": {"this_property": ["r²SCAN single point with electric field gradients (6 atoms, 4,900 k-points): 34 s on 16 vCPUs (AMD EPYC).", "r²SCAN single point with electric field gradients (6 atoms, 2,304 k-points): 48 s on 4 vCPUs (AMD EPYC).", "r²SCAN single point (6 atoms, 1,120 k-points): 48 s on 4 vCPUs (AMD EPYC).", "Together these used 15 vCPU-minutes."]}}